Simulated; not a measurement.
{"formula": "Ir2Zn2B", "space_group": "Cmcm", "property": "optical response and colour of a metal", "method": {"name": "r²SCAN", "program": "dft", "known_error": "In our tests on 21 metals, its reflectance near 633 nm missed the measured one by 4 percentage points in the median, but by 19 to 28 in copper, TiN and AuAl₂, and in an earlier test by 38 in VN."}, "notes": ["The spectrum is that of independent particles, without local fields or spin–orbit coupling. The free electrons' damping isn't calculated, but taken as 0.1 eV. The transitions between bands are smeared by 0.1 eV, and their lifetimes, which would smooth peaks and dips, are left out.", "A reflectance is a flat surface's at normal incidence, and the colour is that of its mirror reflection in daylight. They and ε are means over polarisations. The film is free-standing and has that mean ε, and the sunlight is AM1.5G. The sphere is far smaller than the wavelength, and a value for a range is a mean over photon energy.", "The lowest plasmon is taken as the first energy at which ε₁ rises through zero with an ε₂ under 2, or under 5 if that zero is sharp. The strongest peak of energy loss can lie far higher. Over 8 eV ε₁ often grazes zero, so the plasmon can be many eV wide, and another zero could have counted. Its energy hasn't been tested against measurement."], "values": {"unscreened_plasma_energy_of_free_electrons_eV": 3.44, "least_unscreened_plasma_energy_over_polarisations_eV": 1.73, "polarisation_of_plasmon_and_onset": "along a", "lowest_plasmon_eV": 21.94, "interband_onset_eV": null, "reflectance_percent": {"450 nm": 43, "550 nm": 46, "633 nm": 47, "650 nm": 47}, "permittivity_at_633_nm": {"ε1": 5.6, "ε2": 16}, "interband_ε2": {"0.5 eV": 45, "0.75 eV": 37, "1 eV": 26, "1.25 eV": 21, "1.5 eV": 15, "2 eV": 16, "3 eV": 13, "5 eV": 11}, "colour_CIELAB": {"L*": 74, "a*": -2, "b*": 2, "C*": 3}, "sunlight_absorbed_by_an_opaque_piece_percent": 49, "daylight_through_a_10_nm_film_percent": 28, "width_of_hyperbolic_range_eV": 0.0, "absorption_of_a_small_sphere_in_water_um2_per_um3": {"400 to 700 nm": 13, "700 to 1350 nm": 6.8}, "mean_interband_ε2_from_800_to_2500_nm": 28}, "structure": {"cell": {"a": 2.818, "b": 26.475, "c": 10.176}, "sites": [["Ir", "4c", 0, 0.3283, 0.25], ["Ir", "4c", 0, 0.5197, 0.25], ["Ir", "8f", 0, 0.3312, 0.5315], ["Ir", "8f", 0, 0.4254, 0.1088], ["Zn", "4a", 0, 0, 0], ["Zn", "4c", 0, 0.18, 0.25], ["Zn", "8f", 0, 0.0887, 0.1193], ["Zn", "8f", 0, 0.239, 0.6105], ["B", "4c", 0, 0.9595, 0.25], ["B", "8f", 0, 0.1388, 0.6054]], "relaxed_in": "r²SCAN", "starting_structure": "a measured one from the Crystallography Open Database"}, "ground_state": {"method": "r²SCAN", "program": "dft", "energy_above_hull_meV_per_atom": 0, "magnetic_order": "none"}, "notes_on_the_results": {"notes": ["The free electrons' plasma energy is 3.44 eV (4.5 along a, 1.7 along b and 3.5 along c). The plasmon is given for light polarised along a, where the crystal conducts best. That polarisation's ε₁ first rises through zero at 1.12 eV, but with an ε₂ of 7.4 that is too damped to count as a plasmon. The lowest zero that is sharp, or has little loss, is the plasmon at 21.94 eV.", "For light polarised along a, the ε₂ of the transitions between bands is already over 1 at 0.3 eV, the lowest energy that is looked at, so no onset is given. A clear window, in which it stays under 1 just above the plasmon, is looked for only where the plasmon lies under 5 eV.", "At 633 nm, by axis, ε is 12 + 10i along a, 1.9 + 22i along b and 2.5 + 16i along c. Depending on the polarisation, it reflects 39% along a, 54% along b and 47% along c, a contrast of 15 points.", "The absorption of a small sphere of it in water has no strong, clear peak between 0.5 and 5 eV, but rises to 41 μm² per μm³ by 5 eV. The sphere's plasmon needs ε₁ near −3.5 and a small ε₂.", "From 5.06 eV to 6.36 eV, ε₁ is negative for one polarisation and positive for another, and that is the widest of several such stretches. But to count as hyperbolic it has to be larger in size than ε₂ in both, and no such range is 0.05 eV wide. Within that stretch it comes nearest at 5.56 eV, where ε is −0.95 + 11i along a, 1.1 + 8.7i along b and 1.8 + 8.7i along c."]}, "run_times": {"this_property": ["r²SCAN single point with independent-particle optics (30 atoms, 225 k-points, 180 empty bands): 68 min on 16 vCPUs (AMD EPYC)."]}}